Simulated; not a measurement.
{"formula": "RbTl2UBr6", "space_group": "R3", "property": "relaxed structure and formation energy", "method": {"name": "r²SCAN+U (U = 1 eV on uranium)", "program": "dft", "known_error": "On oxides and halides of Ce and uranium in our tests, it missed measured formation enthalpies by 0.04 eV per atom on average."}, "notes": ["A learned potential took the relaxation's first steps, and DFT finished it. No distortion of lower symmetry was looked for, except any that an order of spins or orbitals brings, so the crystal may be unstable against one.", "The values with spin–orbit coupling rest on a further run, with no atom moved and the spins started along c. All the others leave it out.", "The hull is built from a list of measured and predicted phases of these elements, in the same method. Most of those were relaxed by a learned potential and then loosely by DFT, which in a few left the potential's cell as it was.", "The energies of the metals with a U, and of O₂, F₂ and Cl₂, each have a shift that is fitted to measured formation enthalpies.", "A label such as Tl1 counts that element's sites, in the structure's order.", "The formation energy is relative to bcc Rb, hcp Tl, uranium's fitted energy and solid Br₂.", "Our list of phases has no other structure of this formula, so none was compared.", "The moments on uranium are the spins alone, without the orbital moment, which opposes the spin and is usually as large or larger. The real moments on uranium, and their order, may be quite different, or they may vanish.", "Uranium has no stable isotope, so this crystal is radioactive.", "The formation energy isn't corrected for spin–orbit coupling.", "In our tests on UO₂, CeO₂ and CeF₃, the gap in r²SCAN+U was about 1 to 3 eV too narrow (against the measured gaps in Chen and Kaltsoyannis, J. Phys. Chem. C 126, 11426, 2022; Lukens et al., Chemical Science, 2023; and Itoh et al., Journal of Luminescence, 2009).", "With spin–orbit coupling a gap in r²SCAN+U is usually too narrow, so it needn't be nearer the real one than the gap without.", "r²SCAN+U can choose the wrong magnetic order, or give one to a crystal that really has none."], "caution": "Some of these results are doubtful; see the notes after them.", "structure": {"cell": {"a": 8.295, "c": 21.027}, "sites": [["Rb", "3a", 0, 0, 0], ["Tl", "3a", 0, 0, 0.2055], ["Tl", "3a", 0, 0, 0.7176], ["U", "3a", 0, 0, 0.5114], ["Br", "9b", -0.0032, 0.725, 0.6006], ["Br", "9b", 0.0563, 0.3463, 0.1056]], "relaxed_in": "r²SCAN+U (U = 1 eV on uranium)", "before_relaxation": {"source": "a calculated one from the Alexandria database", "space_group": "R3", "cell": {"a": 8.289, "c": 21.631}, "sites": [["Rb", "3a", 0, 0, 0], ["Tl", "3a", 0, 0, 0.2024], ["Tl", "3a", 0, 0, 0.7116], ["U", "3a", 0, 0, 0.5095], ["Br", "9b", 0.0018, 0.7274, 0.5954], ["Br", "9b", 0.0546, 0.3505, 0.1053]]}}, "values": {"formation_energy_eV_per_atom": -1.514, "energy_above_hull_meV_per_atom": 39, "band_gap_eV": 2.47, "gap_is_direct": false, "least_direct_gap_eV": 2.5, "density_g_per_cm3": 4.82, "volume_Å3_per_atom": 41.77, "magnetic_order": "ferromagnetic", "kind_of_order_is_decided_in_this_method": false, "net_moment_μB_per_formula_unit": 3.0, "band_gap_with_spin_orbit_eV": 1.81, "dimensions_of_bonding": 3, "is_polar": true, "nearest_neighbours_Å": {"U–Br": 2.93, "Tl–Br": 3.29, "Rb–Br": 3.36}, "neighbours": {"Rb": "6 Br (3 at 3.36 and 3 at 3.47 Å) [RbBr₆ octahedron, angles 83 to 104°]", "Tl1": "6 Br (3 at 3.29 and 3 at 3.40 Å) [TlBr₆ octahedron, angles 73 to 105°]", "Tl2": "6 Br (3 at 3.35 and 3 at 3.38 Å) [TlBr₆ octahedron, angles 72 to 109°]", "U": "6 Br (3 at 2.93 and 3 at 2.94 Å) [UBr₆ octahedron, angles 84 to 95°]", "Br1": "1 U at 2.94 Å, 2 Tl at 3.29 and 3.35 Å and 1 Rb at 3.36 Å", "Br2": "1 U at 2.93 Å, 2 Tl at 3.38 and 3.40 Å and 1 Rb at 3.47 Å"}, "lowest_mixture_of_other_formulas": [{"formula": "Rb2UBr5", "space_group": "Pnma", "share_of_atoms": 0.4, "formation_energy_eV_per_atom": -1.958, "structure_is_from": "the Materials Project"}, {"formula": "Tl2UBr5", "space_group": "Pnma", "share_of_atoms": 0.4, "formation_energy_eV_per_atom": -1.438, "structure_is_from": "Alexandria"}, {"formula": "TlBr", "space_group": "Cmcm", "share_of_atoms": 0.2, "formation_energy_eV_per_atom": -0.975, "structure_is_from": "the Materials Project"}], "energy_above_that_mixture_meV_per_atom": 39}, "notes_on_the_results": {"notes": ["Through its 6 Br, Tl1 shares edges with 3 U, and corners with 6 Tl (Tl–Br–Tl 117 to 133°). Through its 6 Br, Tl2 shares a face with 1 U, and corners with 6 Tl (Tl–Br–Tl 117 to 133°) and 3 U. Through its 6 Br, U shares a face with 1 Tl, edges with 3 Tl, and corners with 3 Tl. That count leaves out Rb.", "The magnetic order is undecided, since the lowest states are too close to rank with confidence. The spins lie 8.3 Å or more apart and hardly couple, so they would be paramagnetic at all but the lowest temperatures.", "The gap depends on the order: in r²SCAN+U and on the same k-points, another state, with opposed spins and no net moment, has a gap that is 0.08 eV wider.", "Occupations of the f shells' natural orbitals, out of 1 for each spin, with U = 1 eV on uranium: U, majority 1.00 × 3, 0.04 × 3, 0.00 and minority 0.03 × 3, 0.01 × 3, 0.00. These 5f orbitals are found without spin–orbit coupling, which would mix them, so the real states are combinations of them.", "The electrons with a U may settle in several states, and this is the lowest that a search found in this cell.", "The band gap is indirect, from Γ to the zone-boundary point k = (0.5, 0, 0.5). Both edges of the gap belong to the majority spin. The least direct gap within one spin lies at the zone-boundary point k = (0.5, 0, 0.5). Here k is in the reciprocal axes of the conventional cell."]}, "run_times": {"relaxation_and_ground_state": ["The learned potential PET-OMat, first guess at the structure, which DFT may not use (10 atoms): 8 s on 4 vCPUs (AMD EPYC).", "r²SCAN+U single point, 8 runs: from 16 s (10 atoms, 16 k-points, spin-polarised, light settings) to 3.4 min (10 atoms, 3×3×3 k-mesh, spin-polarised) on 4 vCPUs (Intel Xeon), summing to 6.5 min.", "r²SCAN+U single point, 2 runs (20 atoms, 16 k-points, spin-polarised, light settings): 10 to 23 s each on 16 vCPUs.", "r²SCAN+U search for the lowest filling of the orbitals, 2 runs (10 atoms, 9 k-points, spin-polarised, light settings): 12 s to 3.8 min each on 4 vCPUs (Intel Xeon).", "r²SCAN+U relaxation, 4 runs (spin-polarised): from 42 s (10 atoms, 98 k-points, 2 steps) to 4.5 min (20 atoms, 64 k-points, 2 steps) on 16 vCPUs, summing to 7.9 min.", "r²SCAN+U single point with band energies, 2 runs (10 atoms, 128 k-points, spin-polarised): 33 s (bands at 26 k-points) and 60 s (bands at 43 k-points) on 16 vCPUs (Intel Xeon).", "r²SCAN+U single point with band energies (10 atoms, 16 k-points, bands at 14 k-points, spin-polarised): 38 s on 4 vCPUs (Intel Xeon).", "r²SCAN+U+SOC single point with band energies, 2 runs (10 atoms, 16 k-points): 64 s (bands at 14 k-points) and 3.8 min (with a search for the band edges over many further k-points) on 16 vCPUs.", "Together these used 4.7 vCPU-hours."]}}